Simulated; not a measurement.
{"formula": "CaCu3Ti4O12", "space_group": "Im-3", "property": "phonon spectrum", "method": {"name": "harmonic phonons by finite displacements in r²SCAN", "program": "The DFT code for the forces and phonopy 4.13 for the interpolation, with our own scripts for the force constants and sums", "known_error": "In our tests of r²SCAN on magnetic insulators, mostly with a U, the highest optical frequency at Γ, without any longitudinal shift, was typically 1% from the measured one and at worst 35% (17 crystals), and the entropy, which lacks the spins' part, up to 22% too low (4)."}, "notes": ["The force constants are from frozen waves at 3 distinct wavevectors, on a superlattice that is at least 12 Å across.", "The LO–TO splitting is from Born charges and ε∞ found by perturbation theory with PBEsol+U, on the crystal as relaxed in PBEsol+U, with a U of 7 eV on Cu, so the longitudinal modes and the highest frequency are less sure than the rest.", "The sums over the modes are given whether or not the crystal survives to each temperature, and leave out anharmonicity, thermal expansion and the spins' part.", "An instability between the calculated wavevectors could be missed, as could a weak one to a uniform strain.", "The Debye temperature is that of a Debye spectrum with the same mean frequency, and can lie far from the usual one, which rests on the sound waves.", "The dispersion's lines are in the reciprocal axes of the conventional cell, and run from Γ up to the wave that doubles the primitive cell. A point with * is interpolated, which is least sure for the lowest branches, and can make a real mode imaginary. At ζ = 0 the longitudinal modes have their shift for that direction.", "The remaining notes are on the crystal's structure and ground state.", "r²SCAN can choose the wrong magnetic order, or give one to a crystal that really has none."], "caution": "The crystal's structure or ground state is in some doubt; see the notes after the results.", "structure": {"cell": {"a": 7.387}, "sites": [["Ca", "2a", 0, 0, 0], ["Cu", "6b", 0, 0.5, 0.5], ["Ti", "8c", 0.25, 0.25, 0.25], ["O", "24g", 0, 0.1777, 0.3032]], "relaxed_in": "r²SCAN", "starting_structure": "a measured one from the Crystallography Open Database"}, "values": {"has_imaginary_modes": false, "highest_frequency_cm-1": 763, "optical_frequencies_at_gamma_cm-1": [86, 86, 104, 104, 104, 134, 134, 134, 139, 151, 151, 151, 188, 188, 188, 249, 249, 249, 289, 289, 289, 297, 297, 308, 308, 308, 375, 375, 375, 406, 406, 406, 407, 407, 407, 408, 432, 432, 448, 461, 461, 461, 492, 492, 492, 507, 507, 507, 509, 535, 535, 535, 569, 569, 731, 731, 731], "frequencies_at_zone_boundary_cm-1": {"H": [94, 94, 94, 123, 123, 123, 143, 143, 143, 174, 174, 174, 186, 186, 186, 197, 197, 197, 222, 222, 222, 271, 271, 271, 293, 293, 293, 309, 317, 317, 362, 362, 362, 393, 393, 396, 396, 396, 443, 443, 443, 461, 461, 461, 483, 483, 483, 488, 505, 505, 528, 528, 528, 566, 589, 589, 698, 698, 698, 763], "N": [96, 100, 117, 122, 140, 142, 143, 147, 148, 164, 167, 171, 186, 196, 227, 233, 243, 257, 263, 269, 278, 284, 286, 287, 292, 292, 307, 330, 335, 344, 349, 355, 363, 375, 383, 404, 407, 421, 425, 440, 440, 467, 469, 472, 476, 486, 489, 491, 497, 507, 512, 516, 532, 562, 564, 571, 715, 724, 736, 739]}, "dispersion_cm-1": {"(ζ, 0, 0)": {"ζ = 0": [0, 0, 0, 86, 86, 104, 104, 133, 134, 134, 139, 146, 151, 151, 176, 188, 188, 210, 249, 249, 289, 289, 289, 297, 297, 302, 308, 308, 344, 375, 375, 393, 406, 406, 406, 407, 407, 408, 432, 432, 448, 460, 461, 461, 477, 492, 492, 507, 507, 507, 509, 529, 535, 535, 569, 569, 707, 731, 731, 731], "ζ = 1/2*": [84, 87, 87, 120, 131, 133, 137, 138, 144, 157, 157, 168, 172, 184, 189, 190, 218, 230, 235, 262, 273, 275, 280, 286, 312, 316, 316, 319, 333, 333, 342, 348, 358, 395, 405, 408, 416, 421, 421, 430, 449, 464, 466, 468, 481, 484, 492, 493, 500, 504, 509, 526, 527, 553, 572, 577, 716, 717, 721, 751], "ζ = 1": [94, 94, 94, 123, 123, 123, 143, 143, 143, 174, 174, 174, 186, 186, 186, 197, 197, 197, 222, 222, 222, 271, 271, 271, 293, 293, 293, 309, 317, 317, 362, 362, 362, 393, 393, 396, 396, 396, 443, 443, 443, 461, 461, 461, 483, 483, 483, 488, 505, 505, 528, 528, 528, 566, 589, 589, 698, 698, 698, 763]}, "(ζ, ζ, 0)": {"ζ = 0": [0, 0, 0, 86, 86, 104, 104, 133, 134, 134, 139, 146, 151, 151, 176, 188, 188, 210, 249, 249, 289, 289, 289, 297, 297, 302, 308, 308, 344, 375, 375, 393, 406, 406, 406, 407, 407, 408, 432, 432, 448, 460, 461, 461, 477, 492, 492, 507, 507, 507, 509, 529, 535, 535, 569, 569, 707, 731, 731, 731], "ζ = 1/4*": [69, 77, 97, 118, 125, 134, 135, 141, 143, 148, 155, 165, 169, 180, 190, 201, 216, 217, 236, 247, 262, 284, 292, 296, 302, 306, 307, 315, 350, 352, 370, 373, 380, 392, 392, 403, 419, 424, 434, 446, 455, 455, 468, 468, 473, 477, 484, 495, 501, 509, 511, 529, 532, 547, 569, 570, 710, 728, 733, 735], "ζ = 1/2": [96, 100, 117, 122, 140, 142, 143, 147, 148, 164, 167, 171, 186, 196, 227, 233, 243, 257, 263, 269, 278, 284, 286, 287, 292, 292, 307, 330, 335, 344, 349, 355, 363, 375, 383, 404, 407, 421, 425, 440, 440, 467, 469, 472, 476, 486, 489, 491, 497, 507, 512, 516, 532, 562, 564, 571, 715, 724, 736, 739]}, "(ζ, ζ, ζ)": {"ζ = 0": [0, 0, 0, 86, 86, 104, 104, 133, 134, 134, 139, 146, 151, 151, 176, 188, 188, 210, 249, 249, 289, 289, 289, 297, 297, 302, 308, 308, 344, 375, 375, 393, 406, 406, 406, 407, 407, 408, 432, 432, 448, 460, 461, 461, 477, 492, 492, 507, 507, 507, 509, 529, 535, 535, 569, 569, 707, 731, 731, 731], "ζ = 1/2*": [134, 134, 134, 137, 137, 146, 146, 146, 157, 157, 157, 188, 240, 240, 240, 248, 248, 248, 283, 283, 283, 284, 284, 292, 314, 314, 314, 323, 323, 339, 339, 339, 365, 365, 365, 405, 405, 405, 448, 448, 448, 450, 454, 454, 481, 481, 481, 487, 514, 514, 514, 530, 530, 560, 560, 560, 721, 735, 735, 735], "ζ = 1": [94, 94, 94, 123, 123, 123, 143, 143, 143, 174, 174, 174, 186, 186, 186, 197, 197, 197, 222, 222, 222, 271, 271, 271, 293, 293, 293, 309, 317, 317, 362, 362, 362, 393, 393, 396, 396, 396, 443, 443, 443, 461, 461, 461, 483, 483, 483, 488, 505, 505, 528, 528, 528, 566, 589, 589, 698, 698, 698, 763]}}, "density_of_states": {"bin_width_cm-1": 40, "percent_of_modes": [0, 0, 4, 12, 8, 6, 6, 9, 7, 7, 6, 9, 10, 5, 4, 0, 0, 3, 4, 0]}, "mean_frequency_cm-1": 356, "mean_frequency_by_element_cm-1": {"Ca": 188, "Cu": 207, "Ti": 280, "O": 432}, "debye_temperature_of_the_mean_frequency_K": 682, "widest_gap_cm-1": 109, "branch_groups": [{"branches": 56, "range_cm-1": [0, 589], "kinetic_energy_percent": {"O": 58, "Ti": 21, "Cu": 16}}, {"branches": 4, "range_cm-1": [698, 763], "kinetic_energy_percent": {"O": 93}}], "zero_point_energy_meV_per_atom": 66.2, "vibrational_free_energy_meV_per_atom": {"50 K": 66, "100 K": 65, "200 K": 58, "298 K": 43, "600 K": -39, "1000 K": -204}, "vibrational_entropy_J_per_K_mol_atoms": {"50 K": 0.7, "100 K": 3.5, "200 K": 11.1, "298 K": 18.0, "600 K": 33.1, "1000 K": 45.2}, "isochoric_heat_capacity_J_per_K_mol_atoms": {"50 K": 2.0, "100 K": 7.0, "200 K": 15.1, "298 K": 19.2, "600 K": 23.2, "1000 K": 24.3}, "isochoric_specific_heat_at_298_K_J_per_g_K": 0.626, "mean_on_site_force_constant_N_per_m": {"Ca": 98, "Cu": 202, "Ti": 276, "O": 197}, "rms_displacement_along_one_axis_at_298_K_Å": {"Ca": 0.085, "Cu": 0.068, "Ti": 0.07, "O": 0.07}, "rms_displacement_along_one_axis_at_0_K_Å": {"Ca": 0.05, "Cu": 0.039, "Ti": 0.041, "O": 0.053}}, "measured": ["The measured standard entropy is 18.42 J/(K·mol of atoms), at 298.15 K, by low-temperature calorimetry (Levchenko et al., 2008).", "The measured highest Raman-active phonon that isn't an LO mode is 761 cm⁻¹, at room temperature, by Raman scattering, on a polycrystal (Valim et al., Physical Review B, 2004).", "A measured entropy includes any share of the spins and of the conduction electrons, and what expansion adds, which a value at a fixed volume leaves out.", "A measured frequency includes anharmonicity, which a harmonic one leaves out, and a mode that the measurement doesn't see can lie higher.", "Measured: highest zone-centre phonon 763.6 cm⁻¹ (powder, Raman scattering).", "Measured: standard entropy 368.4 J/(mol K) (polycrystal, 298.15 K, low-temperature adiabatic and relaxation calorimetry)."], "ground_state": {"method": "r²SCAN", "program": "dft", "energy_above_hull_meV_per_atom": 11, "magnetic_order": "antiferromagnetic"}, "notes_on_the_results": {"notes": ["The optical frequencies at Γ are without the shift of the longitudinal modes, which takes none above the highest.", "The zone's boundary is listed only where a wave doubles the cell. The softest mode there has 99% of its kinetic energy on Ti. Ti moves furthest.", "The forces are those of its calculated antiferromagnetic order at 0 K.", "The remaining notes are on the crystal's structure and ground state.", "Without a U, the gap in r²SCAN of a compound with moments on an open d shell can be several times too narrow."]}, "run_times": {"this_property": ["r²SCAN single point, 30 runs (spin-polarised): from 25 s (40 atoms, 108 k-points) to 6.6 min (80 atoms, 54 k-points) on 16 vCPUs (AMD EPYC), summing to 2.0 h.", "PBEsol+U single point, 2 runs (40 atoms, 3×3×3 k-mesh, spin-polarised): 23 to 25 s each on 4 vCPUs.", "PBEsol+U single point (40 atoms, 5×5×5 k-mesh, spin-polarised): 14 s on 16 vCPUs (Intel Xeon).", "PBEsol+U search for the lowest filling of the orbitals (40 atoms, 2×2×2 k-mesh, spin-polarised, light settings): 51 s on 4 vCPUs (Intel Xeon).", "PBEsol+U relaxation (40 atoms, 3×3×3 k-mesh, spin-polarised, 5 steps): 13 s on 16 vCPUs (AMD EPYC).", "PBEsol+U single point with band energies, 2 runs (40 atoms, 5×5×5 k-mesh, spin-polarised): 16 s (bands at 17 k-points) and 16 s (bands at 10 k-points) on 16 vCPUs (AMD EPYC).", "PBEsol+U DFPT permittivity and Born charges with their ground state (40 atoms, 54 k-points, 96-point k-mesh for the field's response in a reduced basis, spin-polarised): 9.1 min on 32 vCPUs (AMD EPYC).", "phonopy, phonon spectrum and thermal properties from given force constants (20 atoms): 5 s on 4 vCPUs (Intel Xeon).", "phonopy, phonon density of states from given force constants (20 atoms): 2 s on 4 vCPUs (Intel Xeon).", "phonopy, phonon dispersion from given force constants (20 atoms): 2 s on 4 vCPUs (Intel Xeon).", "Together these used 37 vCPU-hours."]}}